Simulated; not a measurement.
{"formula": "La4P3S", "space_group": "Cmmm", "property": "relaxed structure and formation energy", "method": {"name": "r²SCAN+rVV10", "program": "dft", "known_error": "On compounds with a large volume per atom in our tests, it missed measured formation enthalpies by 0.06 eV per atom and volumes by 1.7% on average. Its competing phases and elements may have used any of our builds. Put on one zero, their energies agreed within 0.13 meV per atom in nine of ten, but about one magnetic run in fifty ended in another state."}, "notes": ["A learned potential took the relaxation's first steps, and DFT finished it. No distortion of lower symmetry was looked for, except any that an order of spins or orbitals brings, so the crystal may be unstable against one.", "The hull is built from a list of measured and predicted phases of these elements, in the same method. Most of those were relaxed by a learned potential and then loosely by DFT, which in a few left the potential's cell as it was.", "The states at the Fermi level are averaged over about 0.1 eV.", "A label such as La1 counts that element's sites, in the structure's order.", "The formation energy is relative to double hcp La, black P (measured enthalpies usually start from red P or else from white P, which lies higher) and orthorhombic S₈.", "Our list of phases has no other structure of this formula, so none was compared."], "values": {"formation_energy_eV_per_atom": -2.03, "energy_above_hull_meV_per_atom": 2, "cohesive_energy_eV_per_atom": 5.86, "band_gap_eV": 0.0, "states_at_fermi_level_per_eV_per_atom": 0.24, "unenhanced_sommerfeld_coefficient_mJ_per_K2_per_mol_of_atoms": 0.57, "density_g_per_cm3": 5.22, "volume_Å3_per_atom": 27.04, "magnetic_order": "none", "dimensions_of_bonding": 3, "is_polar": false, "nearest_neighbours_Å": {"La–P": 2.98, "La–S": 3.02}, "neighbours": {"La1": "4 P (2 at 2.98 and 2 at 3.00 Å) and 2 S at 3.03 Å [LaP₄S₂ octahedron]", "La2": "5 P (1 at 2.98 and 4 at 3.00 Å) and 1 S at 3.02 Å [LaP₅S octahedron]", "P1": "6 La at 2.98 Å", "P2": "6 La at 3.00 Å", "S": "6 La (2 at 3.02 and 4 at 3.03 Å)"}, "lowest_mixture_of_other_formulas": [{"formula": "La3P2S", "space_group": "Immm", "share_of_atoms": 0.5, "formation_energy_eV_per_atom": -2.094, "structure_is_from": "Alexandria"}, {"formula": "La6P5S", "space_group": "C2/m", "share_of_atoms": 0.5, "formation_energy_eV_per_atom": -1.971, "structure_is_from": "Alexandria"}], "energy_above_that_mixture_meV_per_atom": 2}, "structure": {"cell": {"a": 8.485, "b": 12.002, "c": 4.249}, "sites": [["La", "4g", 0.2539, 0, 0], ["La", "4j", 0, 0.2514, 0.5], ["P", "2c", 0.5, 0, 0.5], ["P", "4e", 0.25, 0.25, 0], ["S", "2d", 0, 0, 0.5]], "relaxed_in": "r²SCAN+rVV10", "before_relaxation": {"source": "a calculated one from the Alexandria database", "space_group": "Cmmm", "cell": {"a": 8.496, "b": 12.003, "c": 4.25}, "sites": [["La", "4g", 0.254, 0, 0], ["La", "4j", 0, 0.2514, 0.5], ["P", "2c", 0.5, 0, 0.5], ["P", "4e", 0.25, 0.25, 0], ["S", "2d", 0, 0, 0.5]]}}, "notes_on_the_results": {"notes": ["Through its 4 P and 2 S, La1 shares edges with 12 La, and corners with 6 La (La–P/S–La 180°). Through its 5 P and 1 S, La2 shares edges with 12 La, and corners with 6 La (La–P/S–La 180°).", "The relaxed crystal is itself among the listed phases, one from Alexandria.", "No lower state came from starting with parallel spins."]}, "run_times": {"relaxation_and_ground_state": ["The learned potential PET-MAD, first guess at the structure, which DFT may not use (8 atoms): 12 s on 4 vCPUs (Intel Xeon).", "r²SCAN+rVV10 single point, 5 runs (8 atoms): from 13 s (144 k-points, light settings) to 18 s (384 k-points) on 4 vCPUs (AMD EPYC), summing to 76 s.", "r²SCAN+rVV10 relaxation (8 atoms, 225 k-points, 5 steps): 21 s on 16 vCPUs (Intel Xeon).", "r²SCAN+rVV10 single point with band energies (8 atoms, 224 k-points, bands at 168 k-points): 15 s on 16 vCPUs (AMD EPYC).", "Together these used 15 vCPU-minutes."]}}